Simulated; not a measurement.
{"formula": "Pd8BiAs2", "space_group": "P-1", "property": "Bader charges", "method": {"name": "r²SCAN, with Bader's analysis of the density", "program": "our DFT code", "known_error": "In our tests on over 100 crystals, our DFT code's and VASP's mean charges of an element differed by 0.01 e in the median, and by about 0.3 e at most, in perchlorates, where our DFT code's match a calculation with all the electrons."}, "notes": ["Sites are numbered by element in the order of the structure's list, and are given only where an element's atoms differ by 0.05 e or more.", "A Bader charge is not an oxidation state: in a salt it's usually smaller, and in an alloy it also counts how the atoms share the space.", "Our own script averages the atoms' charges, and gives any maximum of the density on a bond between two like atoms of a non-metal or metalloid to those atoms.", "Electrons between the atoms, as in an electride, count as an atom's unless the density has a maximum there.", "The values leave out spin–orbit coupling."], "values": {"mean_charges_e": {"Pd": -0.12, "Bi": 0.61, "As": 0.17}, "charges_of_unlike_sites_e": {"Pd1": -0.09, "Pd2": -0.11, "Pd3": -0.15, "Pd4": -0.13}, "mean_basin_volumes_Å3": {"Pd": 16.2, "Bi": 19.8, "As": 14.6}}, "structure": {"cell": {"a": 4.839, "b": 5.728, "c": 7.368, "alpha": 110.75, "beta": 104.53, "gamma": 98.51}, "sites": [["Pd", "2i", 0.1532, 0.8926, 0.3628], ["Pd", "2i", 0.2006, 0.4247, 0.3911], ["Pd", "2i", 0.2476, 0.5837, 0.9562], ["Pd", "2i", 0.3865, 0.9078, 0.7647], ["Bi", "1a", 0, 0, 0], ["As", "2i", 0.4026, 0.3078, 0.6822]], "relaxed_in": "r²SCAN", "starting_structure": "a calculated one from the Alexandria database"}, "ground_state": {"method": "r²SCAN", "program": "our DFT code", "energy_above_hull_meV_per_atom": 0, "magnetic_order": "none"}, "run_times": {"this_property": ["Our DFT code, r²SCAN single point with Bader charges (11 atoms, 560 k-points): 38 s on 16 vCPUs (AMD EPYC)."]}}